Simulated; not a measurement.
{"formula": "Ag5SnSe5", "space_group": "C2/m", "property": "Bader charges", "method": {"name": "r²SCAN, with Bader's analysis of the density", "program": "our DFT code", "known_error": "In our tests on over 100 crystals, our DFT code's and VASP's mean charges of an element differed by 0.01 e in the median, and by about 0.3 e at most, in perchlorates, where our DFT code's match a calculation with all the electrons."}, "notes": ["Sites are numbered by element in the order of the structure's list, and are given only where an element's atoms differ by 0.05 e or more.", "A Bader charge is not an oxidation state: in a salt it's usually smaller, and in an alloy it also counts how the atoms share the space.", "Our own script averages the atoms' charges, and gives any maximum of the density on a bond between two like atoms of a non-metal or metalloid to those atoms.", "Electrons between the atoms, as in an electride, count as an atom's unless the density has a maximum there.", "The values leave out spin–orbit coupling."], "values": {"mean_charges_e": {"Ag": 0.37, "Sn": 1.24, "Se": -0.62}, "charges_of_unlike_sites_e": {"Se1": -0.71, "Se2": -0.6, "Se3": -0.6}, "mean_basin_volumes_Å3": {"Ag": 21.5, "Sn": 17.7, "Se": 24.8}}, "structure": {"cell": {"a": 12.401, "b": 5.455, "c": 7.723, "beta": 107.48}, "sites": [["Ag", "2a", 0, 0, 0], ["Ag", "4i", 0.3348, 0, 0.6743], ["Ag", "4i", 0.3462, 0, 0.1565], ["Sn", "2c", 0, 0, 0.5], ["Se", "2d", 0, 0.5, 0.5], ["Se", "4i", 0.1544, 0, 0.3126], ["Se", "4i", 0.1675, 0, 0.8359]], "relaxed_in": "r²SCAN", "starting_structure": "a calculated one from the Alexandria database"}, "ground_state": {"method": "r²SCAN", "program": "our DFT code", "energy_above_hull_meV_per_atom": 74, "magnetic_order": "none"}, "run_times": {"this_property": ["Our DFT code, r²SCAN single point with Bader charges (11 atoms, 392 k-points): 19 s on 16 vCPUs (AMD EPYC)."]}}